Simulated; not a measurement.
{"material": "Im-3m W(100) on P-6m2 TaN(10-10)", "family": "joints between two conductors", "design": {"substrate": "TaN P-6m2", "film": "W", "fit": 1}, "method": "One abrupt interface between two stoichiometric slabs in vacuum, at 0 K, with the film strained to the substrate. Indices are on the axes of each space group's standard setting. Each crystal was relaxed beforehand in r²SCAN+rVV10 in VASP. The learned potential PET-MAD ranked its faces and endings, and with D3 chose the arrangement, and but for magnetic metals and some other magnets set the film's thinning and inner displacements and each slab's far face, which DFT holds as they are. r²SCAN+rVV10 in our DFT code (PAW, 480 eV, dipole correction) relaxed up to 6 Å on each side of the interface, and the same atoms of each slab alone, for up to three pairs of endings. The values are those of the pair with the highest work of separation less the cost of its two cuts, which is the potential's less what the bare slabs gain in DFT. That pair's bare film is then compared, by its shape, with a table, made once beforehand, of the substrates that this library's calculations relaxed for the same cut of its face. Here the most like of them lies clearly above the lowest in a cell that tiles this one, of those with no more paired anions. So the film is also started from that lowest slab, strained to fit, and relaxed and run in the same way as the search's. It ends 0.16 J/m² lower, so the work of separation, the film's bare levels and the contact potential are that film's.", "check_against_measurements": {"summary": "The works were compared with published values for 30 pairs. The 6 pairs of solid elements, whose values rest on estimated surface energies, were 0.27 J/m² off (root mean square), but the 24 of a metal on a carbide, nitride or boride, mostly measured as liquid drops and then raised by 28% (the median by which the solid metals' calculated surface energies exceed their liquids' measured surface tensions), were 1.3 J/m² too high on average, and their differences hardly beat predicting none (1.15 against 1.26 J/m²). The work functions of 41 faces, nearly all of elements, were 0.31 eV off, and 0.11 eV too low on average. Works between other compounds, and the distance, are unchecked. About a fifth of the library was added after this comparison: most of its magnets, ordered alloys and semimetals, every crystal of over 24 atoms, and those with Pr, Nd or a noble gas.", "properties": {"work of separation": {"bar": "missed, with an error in a change of 1.18 J/m², against a bar of 0.45 and 1.44 for predicting no change", "least_change_taken_as_resolved": "1.45 J/m²"}, "contact potential": {"bar": "missed, with an error in a change of 0.41 eV, against a bar of 0.30 and 0.82 for predicting no change", "least_change_taken_as_resolved": "0.45 eV"}}}, "warnings": ["Nothing tests how far the two crystals would react in time, or whether this interface could be grown. Other faces, endings or oxygen contents can give very different values."], "caution": "Some of these results are doubtful; see the notes after them.", "substrate": {"formula": "TaN", "space_group": "P-6m2", "lattice_lengths_A": [2.931, 2.931, 2.881], "face": "(10-10)", "cells_in_the_ending": 1, "outer_planes_before_relaxing": "N, Ta at 0.8 Å, N at 2.5 Å", "on_the_relaxed_bare_face": "each element's outermost atom lies at a depth of 0.0 Å for N and 0.6 Å for Ta", "bare_work_function_eV": 5.44}, "film": {"formula": "W", "space_group": "Im-3m", "lattice_lengths_A": [3.159, 3.159, 3.159], "face": "(100)", "cells_in_the_ending": 1, "outer_planes_before_relaxing": "W, W at 1.6 Å", "note": "The lattice lengths are the unstrained crystal's, and the bare levels the strained film's.", "bare_work_function_eV": 4.4}, "fit": "4 cells of W(100) on 5 of TaN(10-10), with [010] along [1-21-6], in 42.2 Å² and 82 atoms; the film is strained by +3.7% and +2.0% in the plane and −1.9% along its normal", "values": {"work_of_separation_J_per_m2": 3.84, "shortest_distance_across_A": 2.05, "contact_potential_eV": -1.04}, "standard_errors": {}, "definitions": {"work_of_separation_J_per_m2": "The energy to part the interface into two relaxed slabs, with the film still strained.", "shortest_distance_across_A": "The shortest distance between an atom of the substrate and one of the film.", "contact_potential_eV": "The film's work function less the substrate's, on the bare faces that join."}, "search": ["the learned potential PET-MAD, with D3's dispersion, relaxed 32 placings, and has a work of separation of 3.85 J/m² for this one, against its own bare slabs", "TaN ends, before relaxing and in one cell of its face, in N, Ta at 0.8 Å, N at 2.5 Å"], "other_endings": [], "bonding": "shortest distance across 2.05 Å (W–N, the film's atom first); contacts within 1.17 times their covalent radii and 0.7 Å of both atoms' shortest: W–N 14.2 per nm² at 2.05–2.34 Å, W–Ta 4.7 per nm² at 2.83 Å", "structure": {"cell_A": [[-5.762, 2.93, 0.0], [-2.881, -5.861, 0.0], [0.0, 0.0, 38.4]], "symbols": "Ta N Ta N Ta N Ta N Ta N Ta N Ta N Ta N Ta N Ta N Ta N Ta N Ta N Ta N Ta N Ta N Ta N Ta N Ta N Ta N Ta N Ta N Ta N Ta N Ta N W W W W W W W W W W W W W W W W W W W W W W W W W W W W W W W W", "substrate_atoms": 50, "positions_from_the_learned_potential_A": [[-5.76, 0.0, 7.51], [-4.32, -1.46, 8.35], [-5.76, -1.46, 10.03], [-4.32, -2.93, 10.88], [-5.76, -0.0, 12.56], [-4.32, -1.47, 13.41], [-5.76, -1.46, 15.1], [-4.32, -2.93, 15.94], [-5.77, -2.88, 17.63], [-4.34, -1.42, 18.37], [-2.88, -5.86, 7.51], [-4.32, 1.47, 8.35], [-5.76, 1.47, 10.03], [-4.32, -0.0, 10.88], [-5.76, 2.93, 12.56], [-4.32, 1.47, 13.41], [-5.76, 1.46, 15.1], [-4.31, 0.0, 15.94], [-5.76, 0.0, 17.66], [-4.21, 1.5, 18.37], [-2.88, 0.0, 7.51], [-1.44, -1.46, 8.35], [-2.88, -1.46, 10.03], [-1.44, -2.93, 10.88], [-2.88, -0.0, 12.56], [-1.44, -1.47, 13.41], [-2.88, -1.47, 15.11], [-1.45, -2.94, 15.94], [-2.89, -2.94, 17.68], [-1.42, -1.51, 18.37], [-5.76, -2.93, 7.51], [-4.32, -4.39, 8.35], [-5.76, -4.4, 10.03], [-1.44, -0.0, 10.88], [-5.76, -2.93, 12.56], [-4.32, -4.4, 13.41], [-5.76, -4.4, 15.11], [-1.44, -0.01, 15.94], [-2.87, 0.01, 17.69], [-4.32, -4.4, 18.5], [-2.88, -2.93, 7.51], [-7.2, -1.46, 8.35], [-2.88, -4.4, 10.03], [-7.2, -2.93, 10.88], [-2.88, -2.93, 12.56], [-7.2, -1.47, 13.41], [-2.88, -4.39, 15.11], [-7.2, -2.93, 15.91], [-5.75, 2.88, 17.63], [-7.31, -1.5, 18.37], [-5.03, 1.46, 30.89], [-1.44, -2.21, 29.57], [-5.04, 1.46, 27.93], [-1.44, -2.21, 26.43], [-5.04, 1.46, 24.85], [-1.44, -2.21, 23.36], [-5.07, 1.48, 21.75], [-4.39, -0.8, 20.3], [-2.15, -0.01, 30.89], [-4.32, -0.74, 29.57], [-2.16, -0.01, 27.93], [-4.32, -0.74, 26.43], [-2.16, -0.01, 24.85], [-4.32, -0.74, 23.36], [-2.16, -0.05, 21.75], [-1.36, -2.15, 20.3], [-6.47, -1.47, 30.89], [-2.88, -5.14, 29.57], [-6.48, -1.47, 27.93], [-2.88, -5.14, 26.43], [-6.49, -1.48, 24.85], [-2.88, -5.14, 23.31], [-6.45, -1.5, 21.76], [-5.78, -3.95, 20.2], [-3.59, -2.94, 30.89], [-5.76, -3.67, 29.57], [-3.6, -2.94, 27.93], [-5.76, -3.67, 26.43], [-3.6, -2.94, 24.85], [-5.76, -3.67, 23.31], [-3.6, -2.91, 21.75], [-2.85, -4.86, 20.21]], "relaxed_positions_A": [[-5.76, 0.0, 7.51], [-4.32, -1.46, 8.35], [-5.76, -1.46, 10.03], [-4.32, -2.93, 10.88], [-5.76, 0.0, 12.56], [-4.32, -1.47, 13.41], [-5.76, -1.46, 15.11], [-4.32, -2.92, 15.96], [-5.78, -2.88, 17.64], [-4.32, -1.41, 18.38], [-2.88, -5.86, 7.51], [-4.32, 1.47, 8.35], [-5.76, 1.47, 10.03], [-4.32, -0.0, 10.88], [-5.76, 2.93, 12.56], [-4.32, 1.47, 13.41], [-5.76, 1.46, 15.11], [-4.3, 0.0, 15.94], [-5.76, -0.0, 17.66], [-4.23, 1.48, 18.36], [-2.88, 0.0, 7.51], [-1.44, -1.46, 8.35], [-2.88, -1.46, 10.03], [-1.44, -2.93, 10.88], [-2.88, 0.0, 12.56], [-1.44, -1.47, 13.41], [-2.88, -1.47, 15.1], [-1.46, -2.93, 15.94], [-2.89, -2.94, 17.66], [-1.44, -1.52, 18.38], [-5.76, -2.93, 7.51], [-4.32, -4.39, 8.35], [-5.76, -4.4, 10.03], [-1.44, -0.0, 10.88], [-5.76, -2.93, 12.56], [-4.32, -4.4, 13.41], [-5.76, -4.4, 15.11], [-1.44, -0.01, 15.96], [-2.87, 0.01, 17.66], [-4.32, -4.4, 18.47], [-2.88, -2.93, 7.51], [-7.2, -1.46, 8.35], [-2.88, -4.4, 10.03], [-7.2, -2.93, 10.88], [-2.88, -2.93, 12.56], [-7.2, -1.47, 13.41], [-2.88, -4.4, 15.11], [-7.2, -2.93, 15.93], [-5.75, 2.88, 17.64], [-7.3, -1.48, 18.36], [-5.03, 1.46, 30.88], [-1.44, -2.2, 29.56], [-5.04, 1.47, 27.92], [-1.44, -2.2, 26.42], [-5.04, 1.47, 24.85], [-1.44, -2.2, 23.35], [-5.06, 1.5, 21.76], [-4.41, -0.67, 20.29], [-2.15, -0.0, 30.88], [-4.32, -0.73, 29.56], [-2.16, 0.0, 27.92], [-4.32, -0.73, 26.42], [-2.16, 0.01, 24.86], [-4.32, -0.73, 23.35], [-2.14, -0.08, 21.78], [-1.35, -2.27, 20.29], [-6.47, -1.47, 30.88], [-2.88, -5.13, 29.56], [-6.48, -1.46, 27.92], [-2.88, -5.13, 26.42], [-6.48, -1.47, 24.85], [-2.87, -5.13, 23.3], [-6.46, -1.5, 21.76], [-5.67, -4.1, 20.19], [-3.59, -2.93, 30.88], [-5.76, -3.66, 29.56], [-3.6, -2.93, 27.92], [-5.76, -3.66, 26.42], [-3.6, -2.94, 24.86], [-5.77, -3.67, 23.3], [-3.62, -2.85, 21.78], [-2.97, -4.7, 20.19]], "largest_force_eV_per_A": 0.023}, "notes_on_the_results": {"warnings": ["The joined cell is the search's own, and wasn't started again from the lower bare film, so it may not be the lowest. A lower one would have a higher work, and could have another line-up and dipole.", "The comparison with measurements had each search's own bare slabs and joined cell, so it doesn't test a work that is found this way."]}, "run_times": ["structure search with the learned potential PET-MAD and D3 (82 atoms): 104 s on 16 vCPUs (Intel Xeon).", "r²SCAN+rVV10 relaxation of a slab in our DFT code, 3 runs (32 to 82 atoms): 64 to 752 s each on 16 vCPUs (Intel Xeon).", "r²SCAN+rVV10 single point of a slab in our DFT code, 3 runs (32 to 82 atoms): 21 to 340 s each on 16 vCPUs (Intel Xeon).", "r²SCAN+rVV10 relaxation of the film that starts from the table's slab in our DFT code (32 atoms): 92 s on 16 vCPUs (Intel Xeon).", "r²SCAN+rVV10 single point of the film that starts from the table's slab in our DFT code (32 atoms): 92 s on 16 vCPUs (Intel Xeon)."]}